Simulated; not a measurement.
{"formula": "GdCu3Fe4O12", "space_group": "Im-3", "property": "surface energy and band edges", "of": {"face": "(1 0 0)", "termination": "half a plane of O, with half a plane of Fe at 0.44 Å, half a plane of O at 0.88 Å and 2 O at 1.06 Å beneath it as cut"}, "method": {"name": "r²SCAN+U (U = 2.5 eV on Fe) on a slab, with HSE06 for the band edges that are marked so", "program": "dft", "known_error": "Magnets with a gap are untested, and on ten faces of other crystals ionisation energies were on average 0.8 eV too low in r²SCAN and 0.4 eV off in HSE06, and up to 1.7 and 1.1 too low. No slab in those tests had a U."}, "notes": ["The slab was started in the crystal's magnetic order, and no other was tried at the face.", "The band edges are the crystal's own, and leave out the face's states in the gap.", "The moments are sizes, for each element's outermost atoms, however deep those lie. Each is within a sphere whose radius is about 0.4 of its atom's shortest bond, so a change in that bond at the face changes the value by that alone.", "The cut isn't flat, but goes round some atoms.", "The cut breaks 14.7 Fe–O (2.00 Å), 3.7 Cu–O (1.86 Å) and 3.7 Gd–O (2.59 Å) bonds per nm², for the two new faces together.", "With a U, the d or f electrons at a face may have several states, and no other was sought.", "The slab is bare and stoichiometric. A learned potential (PET-OMat, with Tb for Gd) chose its cut and starting positions, from which r²SCAN+U relaxed it, with its middle held. A reconstruction may have been missed.", "The remaining notes are on the crystal's structure and ground state.", "The measured crystal that matches it was made under high pressure, and may be only metastable at normal pressure.", "r²SCAN binds monovalent Cu in oxides too weakly against divalent Cu and the metal, by about 0.1 eV for each Cu atom in our test against measurement. So it makes Cu₂O unstable against CuO and Cu, though the real one is stable.", "In our tests on oxides, the gap in r²SCAN with a U missed measured ones by 0.5 eV on average, and was about as often too wide as too narrow.", "r²SCAN+U can choose the wrong magnetic order, or give one to a crystal that really has none."], "caution": "Some of these results are doubtful; see the notes after them.", "values": {"surface_energy_J_per_m2": 1.55, "ionisation_energy_eV": 6.2, "electron_affinity_eV": 5.2, "ionisation_energy_hse06_eV": 6.99, "electron_affinity_hse06_eV": 4.9, "gap_at_face_eV": 0.36, "filled_surface_states_above_valence_top_eV": 0.12, "empty_surface_states_below_conduction_bottom_eV": 0.51, "tensile_surface_stress_averaged_over_directions_N_per_m": 3.0, "outer_atoms_move_out_from_slab_middle_A": {"O": -0.1}, "moment_within_spheres_of_topmost_atoms_μB": {"Fe": 3.64, "Gd": 6.88}, "their_moment_within_spheres_in_the_crystal_μB": {"Fe": 3.9, "Gd": 6.94}}, "structure": {"cell": {"a": 7.379}, "sites": [["Gd", "2a", 0, 0, 0], ["Cu", "6b", 0, 0.5, 0.5], ["Fe", "8c", 0.25, 0.25, 0.25], ["O", "24g", 0, 0.1654, 0.3096]], "relaxed_in": "r²SCAN+U (U = 2.5 eV on Fe)", "starting_structure": "a measured one from the Crystallography Open Database", "slab": {"atoms": 120, "thickness_A": 22.1, "surface_cell": {"a": 7.38, "b": 7.38, "gamma": 90.0}}}, "ground_state": {"method": "r²SCAN+U", "program": "dft", "energy_above_hull_meV_per_atom": 13, "magnetic_order": "antiferromagnetic"}, "notes_on_the_results": {"notes": ["Those differ slightly, which adds to the error of any difference between the runs, and can by itself fail a check."]}, "run_times": {"this_property": ["The learned potential PET-OMat, first guess at the structure, which DFT may not use (40 atoms): 8 s on 4 vCPUs (Intel Xeon).", "The learned potential PET-OMat, screening and relaxations of candidate slabs, 7 runs: from 10 s (at most 96 atoms) to 3.3 min (at most 189 atoms, 1 face) on 16 vCPUs, summing to 12 min.", "r²SCAN+U single point, 10 runs (spin-polarised): from 76 s (80 atoms, 9 k-points, cell with vacuum) to 20 min (80 atoms, 48 k-points, cell with vacuum) on 16 vCPUs, summing to 94 min.", "r²SCAN+U single point, 3 runs (40 atoms, spin-polarised): from 30 s (24 k-points) to 72 s (30 k-points) on 4 vCPUs (Intel Xeon), summing to 2.9 min.", "r²SCAN+U single point, 2 runs (spin-polarised, cell with vacuum): 10 min (120 atoms, 48 k-points) and 64 min (240 atoms, 30 k-points) on 32 vCPUs.", "r²SCAN+U relaxation in a fixed cell, 4 runs (spin-polarised, cell with vacuum): from 3.8 min (80 atoms, 9 k-points, 6 steps) to 12 min (120 atoms, 9 k-points, 5 steps) on 16 vCPUs (Intel Xeon), summing to 31 min.", "r²SCAN+U relaxation in a fixed cell (120 atoms, 20 k-points, spin-polarised, cell with vacuum, 6 steps): 12 min on 32 vCPUs (Intel Xeon).", "r²SCAN+U single point with band energies (120 atoms, 48 k-points, bands at 17 k-points, spin-polarised, cell with vacuum): 27 min on 32 vCPUs (Intel Xeon).", "r²SCAN+U single point with band energies (40 atoms, 3×3×3 k-mesh, bands at 1 k-point, spin-polarised): 34 s on 4 vCPUs (Intel Xeon).", "r²SCAN+U single point with band energies (120 atoms, 16 k-points, bands at 20 k-points, spin-polarised, cell with vacuum): 20 min on 16 vCPUs (Intel Xeon).", "HSE06 single point with band energies (40 atoms, 3×3×3 k-mesh, bands at 2 k-points, spin-polarised): 78 s on 32 vCPUs (Intel Xeon).", "HSE06 single point (80 atoms, 6 k-points, spin-polarised, cell with vacuum): 21 min on 16 vCPUs (Intel Xeon).", "HSE06 single point (80 atoms, 9 k-points, spin-polarised, cell with vacuum): 17 min on 32 vCPUs (Intel Xeon).", "r²SCAN+U single point, with its SCF unconverged (200 atoms, 4 k-points, spin-polarised, cell with vacuum): 73 min on 32 vCPUs (AMD EPYC).", "r²SCAN+U single point, out of memory (200 atoms, 4 k-points, spin-polarised, cell with vacuum): 11 s on 32 vCPUs (AMD EPYC).", "r²SCAN+U single point (200 atoms, 4 k-points, spin-polarised, cell with vacuum): 20 min on 32 vCPUs (Intel Xeon).", "r²SCAN+U single point, unfinished (200 atoms, 36 k-points, spin-polarised, cell with vacuum): 23 min on 32 vCPUs (Intel Xeon).", "Together these used 179 vCPU-hours.", "These runs were for 4 cuts of its faces together."]}}